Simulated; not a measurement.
{"material": "AlN with Sc on 27.1% of the cation sites, stress-free", "series": ["AlN with n Sc on cation sites, in a cell of 48 formula units, stress-free: the number n changes"], "method": "Plane-wave PAW DFT in our DFT code, with static nuclei, in a neutral periodic cell of 48 formula units, Al35Sc13N48. Structures were searched with the learned potential PET-MAD, which also proposed the steps, and relaxed on r²SCAN+rVV10's forces at the k-point (¼, ¼, ¼). Values in r²SCAN, PBEsol and LDA are each relaxed again in that functional, on its own lattice, and HSE06's are single points on the r²SCAN+rVV10 structures. Energies, gaps and charges are taken on four k-points that include Γ, after a search for lower electronic states, which also tries spin in the main method, and in the others if the gap is narrow. A gap is between the last filled and the first empty level there, a defect's included. The smooth cutoff is centred at 570 eV, or 510 eV in HSE06. The cell's size and c/a are free, and it keeps its hexagonal shape. The cations are in one fixed quasi-random arrangement. Coordinations are Hoppe's effective ones, with their weighted bond lengths. The dopants' and vacancies' sites aren't searched again in the reversed state, so it can differ in energy. Uniform reversal is a climbing elastic band on which the columns of atoms along c are held in step. The atoms are otherwise free. A barrier is its top over the starting state. That top wasn't tested for a second unstable direction, so a lower way may lie beside it. The polarisation is half the charge that a reversal moves along c, by Berry phases. Those phases, and the images' and the reversed state's energies, are at (¼, ¼, ¼). The steepest slope is the field along c at which the band's own path would run downhill throughout. Nothing is relaxed in a field, so it only estimates the intrinsic coercive field. Real films switch by nuclei and moving walls, at lower fields. The free path holds no atoms, and its barrier depends on the cell's size. It was searched with PET-MAD, on which its way between the saddles rests. The other methods have only the saddle that is highest in the main one.", "known_errors": ["The checks against measurements give mean differences, for r²SCAN+rVV10 unless another method is named. Our marks were set beforehand. A value's is in brackets, and changes between compositions or stresses have to be within 50% of their size, with 80% going the right way.", "The polarisation, against the remanent one of AlScN, AlBN, AlYN, AlGdN, GaScN and ZnMgO films: 7% off on 15 values (mark 10%); the changes are 37% off; 6 of 6 go the right way. This met our marks.", "The steepest slope of a uniform reversal's energy against its polarisation, in stress-free cells, against alloy films' coercive fields: 4.0 times as large on 9 values (mark 50%). This missed our marks. In clamped AlScN it's 6 times. Films switch by nuclei and moving walls.", "That slope's relative changes, against those of coercive fields: the changes are 39% off; 12 of 14 go the right way. This met our marks.", "Barriers have no measured values. Other dopants weren't checked, nor the effects of vacancies.", "VASP's r²SCAN+rVV10 differs by 1% on 6 barriers (of 228 meV per formula unit on average).", "In undoped crystals, on 24 barriers (of 409 meV per formula unit on average), the differences from the RPA are 3% for r²SCAN+rVV10, 4% for r²SCAN, 8% for PBEsol, 4% for LDA and 2% for HSE06.", "The free path is searched twice, the second time harder, and the lower sound one is kept. ", "Our DFT code warns that the Berry phases' mesh is coarse, but 2×2×4 k-points changed 7 polarisations by 0.2% at most.", "Another quasi-random arrangement of the dopants changed 12 uniform barriers by 4% on average, and 19 meV per formula unit at most."], "starting_state": {"r²SCAN+rVV10": {"a_A": 3.229, "c_A": 5.007, "c_over_a": 1.551, "mean_u": 0.3911, "least_and_most_buckling_of_a_column_A": [0.34, 0.63], "volume_per_cation_site_A3": 22.6, "by_element": {"Al": {"coordination": 4.0, "bond_A": 1.903, "bader_charge_e": 2.5}, "Sc": {"coordination": 4.0, "bond_A": 2.071, "bader_charge_e": 1.88}, "N": {"coordination": 3.8, "bond_A": 1.933, "bader_charge_e": -2.33}}}, "gap_eV": {"r²SCAN+rVV10": 3.92, "HSE06": 4.8}}, "uniform_reversal": {"by the layered hexagonal structure": {"motion": "Each buckled layer flattens, and buckles the other way.", "barrier_meV_per_formula_unit": {"r²SCAN+rVV10": 107.3, "r²SCAN": 116.7, "PBEsol": 76.3, "LDA": 70.5, "HSE06": 105.4}, "polarisation_uC_per_cm2": {"r²SCAN+rVV10": 116.1, "r²SCAN": 116.5, "PBEsol": 114.7, "LDA": 115.6}, "steepest_slope_as_a_field_there_and_back_MV_per_cm": {"r²SCAN+rVV10": [16.1, 15.6], "r²SCAN": [17.3, 16.8], "PBEsol": [12.3, 12.0], "LDA": [11.9, 11.5]}, "reversed_state's_energy_meV_per_formula_unit": {"r²SCAN+rVV10": 3.0, "r²SCAN": 3.0, "PBEsol": 2.6, "LDA": 2.7}, "r²SCAN+rVV10": {"anions'_mean_travel_against_the_cations_A": 1.091, "effective_charge_of_an_anion_over_that_travel_e": -3.0, "images": {"charge_switched_uC_per_cm2": [0.0, 7.6, 17.7, 32.0, 52.1, 79.1, 118.4, 153.0, 179.9, 200.0, 214.5, 224.6, 232.2], "energy_meV_per_formula_unit": [0.0, 7.9, 29.1, 60.9, 92.8, 106.9, 100.0, 106.9, 93.3, 62.3, 31.2, 10.6, 3.0], "largest_force_left_eV_per_A": 0.05}}, "top": {"r²SCAN+rVV10": {"a_A": 3.374, "c_A": 4.369, "c_over_a": 1.295, "mean_u": 0.532, "least_and_most_buckling_of_a_column_A": [-0.16, -0.09], "volume_per_cation_site_A3": 21.54, "by_element": {"Al": {"coordination": 4.2, "bond_A": 1.943, "bader_charge_e": 2.51}, "Sc": {"coordination": 4.7, "bond_A": 2.1, "bader_charge_e": 1.88}, "N": {"coordination": 4.2, "bond_A": 1.976, "bader_charge_e": -2.34}}}, "gap_eV": {"r²SCAN+rVV10": 2.3, "HSE06": 3.15}}}}, "lowest_free_path_found": {"search": "PET-MAD relaxed 10 paths, towards 1 reversed state. The one that was kept, by its r²SCAN+rVV10 top, began as the route by the layered hexagonal structure, taken by single columns. It has 20 high summits in PET-MAD, of which r²SCAN+rVV10 refined 1.", "barrier_meV_per_formula_unit": {"r²SCAN+rVV10": 73.4, "r²SCAN": 70.8, "PBEsol": 70.0, "LDA": 72.3, "HSE06": 69.8}, "r²SCAN+rVV10": {"barrier_eV_per_cell": 3.52, "barrier_over_the_lowest_uniform_one": 0.68, "columns_at_the_top": {"under a fifth of the way": 7, "on their way": 1, "over four fifths of the way": 16}}, "top": {"r²SCAN+rVV10": {"a_A": 3.247, "c_A": 5.012, "c_over_a": 1.544, "mean_u": 0.5397, "least_and_most_buckling_of_a_column_A": [-0.62, 0.59], "volume_per_cation_site_A3": 22.89, "by_element": {"Al": {"coordination": 3.9, "bond_A": 1.898, "bader_charge_e": 2.5}, "Sc": {"coordination": 4.0, "bond_A": 2.074, "bader_charge_e": 1.89}, "N": {"coordination": 3.8, "bond_A": 1.929, "bader_charge_e": -2.33}}}, "gap_eV": {"r²SCAN+rVV10": 3.21, "HSE06": 4.06}}}, "changes": {"from": "AlN, stress-free", "the barrier to uniform reversal by the layered hexagonal structure, in meV per formula unit": {"r²SCAN+rVV10": -118.9, "r²SCAN": -118.1, "PBEsol": -118.2, "LDA": -123.6, "HSE06": -118.2, "methods_agree_on_the_sign": "yes"}, "the barrier on the lowest free path found, in meV per formula unit": {"r²SCAN+rVV10": -21.6, "r²SCAN": -20.6, "PBEsol": -22.5, "LDA": -23.7, "HSE06": -22.2, "methods_agree_on_the_sign": "yes"}, "the polarisation that reverses by the layered hexagonal structure, in μC/cm²": {"r²SCAN+rVV10": -18.9, "r²SCAN": -18.2, "PBEsol": -19.1, "LDA": -20.4, "methods_agree_on_the_sign": "yes"}}, "r²SCAN+rVV10_structure_at_the_top_by_the_layered_hexagonal_structure": {"cell_A": [[10.123, 0.0, 0.0], [0.0, 11.689, 0.0], [0.0, 0.0, 8.738]], "fractional_positions": {"Al": "0.9986 0.0098 0.9620; 0.1573 0.2533 0.9669; 0.9979 0.1656 0.2163; 0.1636 0.4140 0.2116; 0.9967 0.0037 0.4659; 0.1580 0.2510 0.4610; 0.9961 0.1683 0.7117; 0.1556 0.4149 0.7158; 0.9994 0.4963 0.9608; 0.0010 0.6658 0.2218; 0.1579 0.9215 0.2189; 0.9984 0.4995 0.4667; 0.1591 0.7531 0.4604; 0.9962 0.6658 0.7056; 0.1574 0.9175 0.7088; 0.3268 0.1705 0.2137; 0.4993 0.4132 0.2129; 0.5036 0.2480 0.4588; 0.3303 0.4962 0.9616; 0.5043 0.7442 0.9561; 0.5031 0.9177 0.2157; 0.5049 0.7529 0.4723; 0.5076 0.9158 0.7127; 0.8370 0.2515 0.9573; 0.6729 0.1640 0.2249; 0.6712 0.9982 0.4610; 0.8352 0.2480 0.4708; 0.6723 0.1632 0.7051; 0.8370 0.4175 0.7101; 0.6706 0.5013 0.9623; 0.8408 0.9205 0.2209; 0.6706 0.4972 0.4663; 0.8378 0.7531 0.4627; 0.6754 0.6683 0.7065; 0.8370 0.9188 0.7066", "Sc": "0.1588 0.7519 0.9697; 0.3299 0.9965 0.9684; 0.5057 0.2492 0.9764; 0.3338 0.9982 0.4653; 0.3272 0.1708 0.7172; 0.5081 0.4154 0.7198; 0.3340 0.6665 0.2180; 0.3289 0.4914 0.4680; 0.3304 0.6703 0.7150; 0.6733 0.0002 0.9698; 0.8363 0.4121 0.2198; 0.8356 0.7509 0.9660; 0.6667 0.6675 0.2244", "N": "0.9998 0.0058 0.2363; 0.1595 0.2502 0.2296; 0.9993 0.1660 0.4829; 0.1505 0.4096 0.4830; 0.9978 0.0047 0.7266; 0.1489 0.2557 0.7341; 0.9966 0.1709 0.9801; 0.1623 0.4163 0.9799; 0.0111 0.5047 0.2356; 0.1560 0.7581 0.2340; 0.9990 0.6644 0.4778; 0.1520 0.9144 0.4783; 0.9979 0.5026 0.7272; 0.1498 0.7565 0.7257; 0.9974 0.6519 0.9862; 0.1504 0.9255 0.9855; 0.3330 0.0013 0.2281; 0.5009 0.2460 0.2331; 0.3295 0.1800 0.4743; 0.5127 0.4096 0.4787; 0.3316 0.9876 0.7264; 0.5135 0.2400 0.7300; 0.3190 0.1745 0.9862; 0.5027 0.4263 0.9822; 0.3315 0.4844 0.2264; 0.5001 0.7612 0.2415; 0.3305 0.6757 0.4782; 0.5139 0.9144 0.4834; 0.3204 0.4912 0.7329; 0.5153 0.7529 0.7229; 0.3419 0.6615 0.9763; 0.5029 0.9023 0.9815; 0.6689 0.9985 0.2355; 0.8361 0.2386 0.2412; 0.6681 0.1638 0.4750; 0.8348 0.4156 0.4848; 0.6727 0.0003 0.7240; 0.8321 0.2500 0.7221; 0.6837 0.1723 0.9904; 0.8355 0.4143 0.9735; 0.6574 0.4924 0.2347; 0.8456 0.7574 0.2380; 0.6715 0.6649 0.4820; 0.8357 0.9186 0.4776; 0.6827 0.5074 0.7295; 0.8366 0.7539 0.7202; 0.6604 0.6611 0.9778; 0.8490 0.9236 0.9859"}}, "run_times": ["one route's r²SCAN+rVV10 relaxations and elastic bands in our DFT code, with starts and steps from PET-MAD (96 atoms): 701 s on 4 vCPUs (AMD EPYC).", "a search for paths with PET-MAD, and its r²SCAN+rVV10 saddles in our DFT code, 2 runs (96 atoms): 2,000 to 4,601 s each on 16 vCPUs (AMD EPYC).", "r²SCAN+rVV10 single points in our DFT code, with a search for lower electronic states and Bader charges (96 atoms): 376 s on 16 vCPUs (AMD EPYC).", "the phases, bands and saddle relaxed again in r²SCAN, in our DFT code, with steps from PET-MAD (96 atoms): 555 s on 8 vCPUs (AMD EPYC).", "r²SCAN single points in our DFT code, with a search for lower electronic states (96 atoms): 195 s on 16 vCPUs (Intel Xeon).", "the phases, bands and saddle relaxed again in PBEsol, in our DFT code, with steps from PET-MAD (96 atoms): 424 s on 8 vCPUs (AMD EPYC).", "PBEsol single points in our DFT code, with a search for lower electronic states (96 atoms): 46 s on 16 vCPUs (Intel Xeon).", "the phases, bands and saddle relaxed again in LDA, in our DFT code, with steps from PET-MAD (96 atoms): 382 s on 8 vCPUs (AMD EPYC).", "LDA single points in our DFT code, with a search for lower electronic states (96 atoms): 45 s on 16 vCPUs (AMD EPYC).", "HSE06 single points in our DFT code, with a search for lower electronic states (96 atoms): 40 s on one H200.", "r²SCAN+rVV10 single points in our DFT code, with a search for lower electronic states and Berry phases (96 atoms): 372 s on 8 vCPUs (AMD EPYC).", "r²SCAN single points in our DFT code, with a search for lower electronic states and Berry phases (96 atoms): 262 s on 16 vCPUs (AMD EPYC).", "PBEsol single points in our DFT code, with a search for lower electronic states and Berry phases (96 atoms): 73 s on 16 vCPUs (AMD EPYC).", "LDA single points in our DFT code, with a search for lower electronic states and Berry phases (96 atoms): 90 s on 16 vCPUs (AMD EPYC)."]}